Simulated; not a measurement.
{"formula": "Li2Ca4Si4O13", "space_group": "P-1", "property": "refractive index and optical absorption", "method": {"name": "r²SCAN by independent particles, moved to HSE06's gap, without excitons, local fields, phonons or spin–orbit coupling", "program": "dft", "known_error": "In our tests on 54 crystals with direct gaps over 1.2 eV, it missed the refractive index measured below the gap by 3% on average, while Abbe numbers were about a quarter too high, and absorption near the edge was often only half the measured."}, "notes": ["The onsets share the error of HSE06's gap. In our tests on 19 crystals other than halides to which it gave over 6 eV, HSE06 missed the measured gap, mostly an edge of absorption, by 0.65 eV on average, and was usually too narrow.", "The remaining notes are on the crystal's structure and ground state.", "The gap in r²SCAN is typically 20 to 30% too narrow, by our tests."], "values": {"refractive_index_at_long_wavelengths": 1.63, "electronic_permittivity": 2.67, "refractive_index_at_589_nm": 1.65, "refractive_index_at_589_nm_by_polarisation": {"at 17° from b": 1.64, "nearly perpendicular to the bc plane": 1.65, "at 35° from c": 1.66}, "birefringence_at_long_wavelengths": 0.016, "birefringence_at_589_nm": 0.017, "abbe_number": 67, "onset_of_direct_absorption_at_1_per_μm_eV": 6.98, "onset_above_band_gap_eV": 0.69, "onset_of_direct_absorption_at_10_per_μm_eV": 7.93, "direct_absorption_at_589_nm_per_μm": 0, "efficiency_of_an_ideal_solar_cell_0.5_μm_thick_by_direct_absorption_percent": 0.0}, "structure": {"cell": {"a": 7.168, "b": 8.214, "c": 10.451, "alpha": 70.82, "beta": 90.08, "gamma": 77.8}, "sites": [["Li", "2i", 0.1907, 0.076, 0.3886], ["Li", "2i", 0.2556, 0.0927, 0.9079], ["Ca", "2i", 0.0756, 0.7103, 0.9064], ["Ca", "2i", 0.0869, 0.6892, 0.5036], ["Ca", "2i", 0.43, 0.2918, 0.1083], ["Ca", "2i", 0.4313, 0.2964, 0.4962], ["Si", "2i", 0.0764, 0.5822, 0.2223], ["Si", "2i", 0.2613, 0.9259, 0.679], ["Si", "2i", 0.2833, 0.8839, 0.1953], ["Si", "2i", 0.3615, 0.4061, 0.7802], ["O", "2i", 0.0912, 0.8224, 0.6653], ["O", "2i", 0.1365, 0.4892, 0.3813], ["O", "2i", 0.1346, 0.4644, 0.1264], ["O", "2i", 0.1454, 0.7691, 0.1519], ["O", "2i", 0.1565, 0.3431, 0.7995], ["O", "2i", 0.2069, 0.1232, 0.5657], ["O", "2i", 0.227, 0.0884, 0.0989], ["O", "2i", 0.2674, 0.912, 0.8399], ["O", "2i", 0.2797, 0.8539, 0.3558], ["O", "2i", 0.3787, 0.5085, 0.8848], ["O", "2i", 0.3832, 0.4969, 0.622], ["O", "2i", 0.4793, 0.8306, 0.6603], ["O", "2i", 0.4984, 0.7964, 0.1583]], "relaxed_in": "r²SCAN", "starting_structure": "a calculated one from the Materials Project"}, "ground_state": {"method": "r²SCAN", "program": "dft", "energy_above_hull_meV_per_atom": 4, "magnetic_order": "none"}, "notes_on_the_results": {"notes": ["Every transition is moved up by 1.07 eV, which makes the least direct gap 6.30 eV, as in HSE06. That is also its band gap, to within 0.02 eV.", "The transition across r²SCAN's least direct gap, at Γ, is forbidden or nearly so: its Kane energy 2|p|²/m is under 0.01 eV. The first transition at that point whose mean Kane energy is 1 eV or more lies 0.93 eV higher.", "Direct absorption that is under 1 per μm, but can still matter in a thick piece, begins at the least direct gap of 6.30 eV.", "Some polarisation reaches 1 per μm at 6.81 eV, and at 7.20 eV all of them do, a spread of 0.39 eV. The first polarisation lies at 44° from b and the last at 36° from a, 63° apart.", "Up to 13 eV, the mean ε₂, smoothed by 0.1 eV, has a peak of 3.6 at 11.3 eV."]}, "run_times": {"this_property": ["HSE06 single point with band energies (46 atoms, 12 k-points, bands at 6 k-points): 43 s on 16 vCPUs (AMD EPYC).", "r²SCAN single point with independent-particle optics (46 atoms, 36 k-points, 307 bands, k·p interpolation between the k-points): 88 s on 16 vCPUs (AMD EPYC).", "r²SCAN single point with independent-particle optics (46 atoms, 36 k-points, 1 k-point for the optics, 122 empty bands): 37 s on 16 vCPUs (AMD EPYC).", "Together these used 45 vCPU-minutes."]}}